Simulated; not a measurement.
{"formula": "Sc10In3Te3", "space_group": "P-62m", "property": "magnetic moments under pressure", "method": {"name": "r²SCAN, from cells of slightly less and more volume with the shape and atoms relaxed, at 0 K", "program": "dft", "known_error": "In our tests of r²SCAN on three strongly magnetic metals, the net moment's fall with pressure was within 12% of the measured one in two of them, but three times too small in YFe₂, and in 29 crystals whose d ln m/d ln V was 1 or more, another meta-GGA found no magnetic order in half, and typically differed by a factor of two in the rest."}, "notes": ["The values leave out spin–orbit coupling."], "caution": "The crystal's structure or ground state is in some doubt; see the notes after the results.", "values": {"log_moment_slope_with_log_volume": 0.96, "hydrostatic_bulk_modulus_GPa": 72.3}, "structure": {"cell": {"a": 8.456, "c": 5.984}, "sites": [["Sc", "3f", 0.2368, 0, 0], ["Sc", "3g", 0.76, 0, 0.5], ["Sc", "4h", "1/3", "2/3", 0.2488], ["In", "3f", 0.6097, 0, 0], ["Te", "3g", 0.389, 0, 0.5]], "relaxed_in": "r²SCAN", "starting_structure": "a calculated one from the Alexandria database"}, "ground_state": {"method": "r²SCAN", "program": "dft", "energy_above_hull_meV_per_atom": 35, "magnetic_order": "antiferromagnetic"}, "notes_on_the_results": {"notes": ["With 2% less and more volume (steps of 0.02 in ln V), and the shape and atoms relaxed, in the same magnetic order, the pressure changes by +1.51 and −1.38 GPa, which is a bulk modulus of 72.3 GPa. Each 1% of volume changes a by 0.29% and c by 0.41%.", "The integral of the spin density's size, which is 0.10 μB per atom, changes by −1.84% when squeezed and by +2.01% when stretched, so d ln m/d ln V is 0.96.", "The remaining notes are on the crystal's structure and ground state.", "DFT often gives a metal weak moments that the real one lacks, so this one's may not be real."]}, "run_times": {"this_property": ["r²SCAN relaxation in a fixed cell, 5 runs (16 atoms, 324 k-points, spin-polarised): from 56 s (1 step) to 2.5 min (4 steps) on 16 vCPUs (AMD EPYC), summing to 8.7 min."]}}